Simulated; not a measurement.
{"material": "monolayer Sb₂Te₃ on Sb(0001)", "family": "contacts to monolayer semiconductors", "design": {"channel": "Sb2Te3", "contact": "Sb", "face": null}, "system": "monolayer Sb₂Te₃ on Sb(0001)", "channel": "Sb₂Te₃", "contact": "Sb", "contact_structure": "arsenic type", "contact_face": "(0001)", "method": "One unstrained sheet on a slab of the contact, relaxed in r²SCAN+rVV10 by our DFT code, with 0.1 eV of Gaussian smearing, from a structure that the learned potential PET-MAD had chosen and relaxed. The free sheet's HSE06 band edges, with spin–orbit shifts from r²SCAN in VASP, are placed by the electrostatic potential at the sheet's innermost atoms. The values are the cells' weighted mean.", "check_against_measurements": {"summary": "Against published spectra of 18 monolayers on clean conductors (such as those of Bruix et al.), hole barriers were 0.20 eV off (root mean square, and 0.64 at worst), and the change from one channel to another 0.13 eV off, while three monolayer transistors' electron barriers (Xing et al. and Liu et al.) were 0.16 to 0.63 eV under the calculated ones. The change from one contact to another is much less sure: in those spectra it was 0.23 eV off, no better than predicting no change (0.20), and in devices, mostly of thicker flakes that were calculated as one sheet, it was 0.34 eV off against 0.42, a gain that rests on one laboratory's series, with only 5 of 14 large calculated changes measured at half their size or more. One more measured contact gave no result, as its relaxation didn't settle. A later comparison, with one spectrum each of MoSSe, WSSe, PtTe₂, phosphorene, arsenene and PbI₂ (such as that of Sakano et al.), was worse: their hole barriers were 0.38 eV off (0.73 for phosphorene), and a change of channel 0.41 eV, against 0.73 for predicting none. Beyond those, only the dichalcogenides of Mo and W, PtSe₂, InSe and GaSe were compared. The other properties, the metallic compounds and most of the other contacts weren't.", "properties": {"electron barrier": {"bar": "missed, with an error of 0.23 eV in a change of contact in spectra, against 0.20 for predicting no change, though it met the bar in devices and, over all the spectra, for a change of channel", "least_change_taken_as_resolved": "0.45 eV"}, "hole barrier": {"bar": "missed, with an error of 0.23 eV in a change of contact in spectra, against 0.20 for predicting no change, though it met the bar in devices and, over all the spectra, for a change of channel", "least_change_taken_as_resolved": "0.45 eV"}}, "failed": {"a barrier's change between two contacts, against spectra": "an error in a change of 0.23 eV, against a bar of 0.40 and 0.20 for predicting no change, though it beat that against devices"}}, "limits": "This is an ideal, clean and static contact to an undoped sheet, unlike a metal that is evaporated straight onto one. The free sheet's edges are moved rigidly, which leaves out the contact's screening of the gap and the mixing of their states. Barriers read from transistors can be far lower. Only pure Fe, Co and Ni have spin, and no charge density wave is looked for, though a contact's free top layer can relax into one. The sheet can shift one thin slab's work function by up to about 0.3 eV.", "caution": "Some of these results are doubtful; see the notes after them.", "definitions": "The electron barrier is the sheet's conduction edge less the Fermi level, and the hole barrier the Fermi level less its valence edge. The spacing is between the two facing planes of atoms. The work of separation parts the two without letting either relax.", "free_sheet": {"structure": "quintuple layer", "lattice_A": [4.263, 4.263], "ionisation_energy_eV": 5.16, "electron_affinity_eV": 4.426}, "values": {"electron_barrier_eV": -0.24, "hole_barrier_eV": 0.974, "work_function_of_slab_underside_eV": 4.183, "vacuum_level_change_on_adding_sheet_eV": 0.025, "rigid_work_of_separation_J_per_m2": 0.364, "spacing_between_outer_planes_A": 2.899}, "cells": [{"contact_thickness": "6 planes", "contact_strains": [-0.0148, -0.0148], "area_A2": 15.74, "weight": 0.5, "values": {"electron_barrier_eV": -0.253, "hole_barrier_eV": 0.987, "work_function_of_slab_underside_eV": 4.177, "vacuum_level_change_on_adding_sheet_eV": 0.018, "rigid_work_of_separation_J_per_m2": 0.363, "spacing_between_outer_planes_A": 2.898}, "largest_force_eV_per_A": 0.003, "structure_from_learned_potential": {"cell_A": [[4.263, 0.0, 0.0], [-2.132, 3.692, 0.0], [0.0, 0.0, 33.727]], "symbols": ["Sb", "Sb", "Te", "Te", "Te", "Sb", "Sb", "Sb", "Sb", "Sb", "Sb"], "positions_A": [[2.115, 3.674, 21.051], [2.108, 6.128, 25.024], [4.242, 4.905, 23.014], [2.108, 3.672, 26.727], [2.115, 6.135, 19.326], [-0.007, -0.004, 16.436], [2.126, 1.226, 14.899], [0.0, 2.461, 12.5], [-2.132, 3.692, 10.963], [2.132, 1.231, 8.535], [0.0, 2.461, 7.0]]}, "structure_after_dft": {"cell_A": [[4.263, 0.0, 0.0], [-2.132, 3.692, 0.0], [0.0, 0.0, 33.727]], "symbols": ["Sb", "Sb", "Te", "Te", "Te", "Sb", "Sb", "Sb", "Sb", "Sb", "Sb"], "positions_A": [[2.119, 3.68, 21.018], [2.119, 6.141, 24.997], [4.251, 4.911, 22.997], [2.119, 3.68, 26.688], [2.12, 6.142, 19.301], [-0.003, -0.002, 16.403], [2.129, 1.228, 14.864], [0.0, 2.461, 12.508], [-2.132, 3.692, 10.981], [2.132, 1.231, 8.626], [0.0, 2.461, 7.09]]}}, {"contact_thickness": "8 planes", "contact_strains": [-0.0148, -0.0148], "area_A2": 15.74, "weight": 0.5, "values": {"electron_barrier_eV": -0.227, "hole_barrier_eV": 0.961, "work_function_of_slab_underside_eV": 4.19, "vacuum_level_change_on_adding_sheet_eV": 0.031, "rigid_work_of_separation_J_per_m2": 0.365, "spacing_between_outer_planes_A": 2.899}, "largest_force_eV_per_A": 0.002, "structure_from_learned_potential": {"cell_A": [[4.263, 0.0, 0.0], [-2.132, 3.692, 0.0], [0.0, 0.0, 37.716]], "symbols": ["Sb", "Sb", "Te", "Te", "Te", "Sb", "Sb", "Sb", "Sb", "Sb", "Sb", "Sb", "Sb"], "positions_A": [[-0.02, -0.011, 25.037], [-0.036, 2.445, 29.012], [2.105, 1.218, 27.003], [-0.034, -0.016, 30.716], [-0.019, 2.451, 23.312], [-0.006, -0.003, 20.412], [2.126, 1.227, 18.871], [0.0, 2.461, 16.486], [-2.132, 3.692, 14.95], [2.132, 1.231, 12.5], [0.0, 2.461, 10.965], [-2.132, 3.692, 8.538], [2.132, 1.231, 7.0]]}, "structure_after_dft": {"cell_A": [[4.263, 0.0, 0.0], [-2.132, 3.692, 0.0], [0.0, 0.0, 37.716]], "symbols": ["Sb", "Sb", "Te", "Te", "Te", "Sb", "Sb", "Sb", "Sb", "Sb", "Sb", "Sb", "Sb"], "positions_A": [[-0.012, -0.006, 24.963], [-0.013, 2.455, 28.942], [2.119, 1.224, 26.942], [-0.013, -0.007, 30.633], [-0.012, 2.455, 23.245], [-0.003, -0.001, 20.346], [2.129, 1.23, 18.809], [0.0, 2.461, 16.458], [-2.132, 3.692, 14.93], [2.132, 1.231, 12.588], [0.0, 2.461, 11.06], [-2.132, 3.692, 8.708], [2.132, 1.231, 7.174]]}}], "notes_on_the_results": {"notes": ["in the slab's own method the sheet's conduction edge lies at −0.01 eV from the Fermi level, so with 0.1 eV of smearing electrons enter that band and hold the Fermi level there; the electron barrier uses HSE06's edge with its spin–orbit shift, which lies at −0.23 eV from that one", "a negative electron barrier means that there is none, and its size is overstated, by up to 0.23 eV, since in the slab's own method, which has no spin–orbit coupling, that band begins to fill so much later"]}, "run_times": ["starting structure from the learned potential PET-MAD, 2 runs (11 to 13 atoms): 15 s each on 16 vCPUs (AMD EPYC).", "r²SCAN+rVV10 relaxation in our DFT code, 2 runs (11 to 13 atoms): 52 to 150 s each on 16 vCPUs (AMD EPYC, Intel Xeon).", "r²SCAN+rVV10 single point in our DFT code, 2 runs (11 to 13 atoms): 26 to 32 s each on 16 vCPUs (AMD EPYC).", "r²SCAN+rVV10 single points on the whole and its two parts in our DFT code, 2 runs (11 to 13 atoms): 35 to 81 s each on 16 vCPUs (AMD EPYC)."]}